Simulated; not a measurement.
{"formula": "LiI", "space_group": "Fm-3m", "property": "effective masses", "method": {"name": "r²SCAN+rVV10 without spin–orbit coupling or phonons, as the bare bands' conductivity masses, averaged over each edge's carriers at 300 K", "program": "The DFT code and BoltzTraP2 26.3.1", "known_error": "In our tests against HSE06 with spin–orbit coupling, r²SCAN's mean masses were 8% off for the electrons of 12 semiconductors and 13% off for the holes of nine, which were mostly too light."}, "notes": ["The distance to the next band is the least at one k-point, among the states within 0.1 eV of the edge.", "Spin–orbit coupling on its heavy atoms can change the masses markedly.", "Coordinates of k are in the reciprocal axes of the conventional cell.", "The remaining notes are on the crystal's structure and ground state.", "The gap of a halide in r²SCAN+rVV10 is typically 25 to 35% too narrow, by our tests.", "With spin–orbit coupling a gap in r²SCAN+rVV10 is usually too narrow, so it needn't be nearer the real one than the gap without."], "caution": "Some of these results are doubtful; see the notes after them.", "values": {"electron_mass_mₑ": 0.57, "electron_density_of_states_mass_mₑ": 1.2, "effective_density_of_conduction_states_at_300_K_per_cm3": 3.2e+19, "conduction_bottom_at": "X", "distance_to_the_next_conduction_band_eV": 0.88, "hole_mass_mₑ": 1.0, "hole_density_of_states_mass_mₑ": 6.9, "effective_density_of_valence_states_at_300_K_per_cm3": 4.6e+20, "valence_top_at": "near k = (0.17, 0.17, 0)", "distance_to_the_next_valence_band_eV": 0.0}, "structure": {"cell": {"a": 5.965}, "sites": [["Li", "4a", 0, 0, 0], ["I", "4b", 0.5, 0.5, 0.5]], "relaxed_in": "r²SCAN+rVV10", "starting_structure": "a measured one from the Crystallography Open Database"}, "ground_state": {"method": "r²SCAN+rVV10", "program": "dft", "energy_above_hull_meV_per_atom": 0, "magnetic_order": "none"}, "notes_on_the_results": {"notes": ["With spin–orbit coupling the valence top is at Γ, so the holes' masses may differ from these."]}, "run_times": {"this_property": ["r²SCAN+rVV10 single point with band energies, 7 runs (2 atoms, 6×6×6 k-mesh): from 3 s (bands at 45 k-points) to 10 s (bands at 320 k-points) on 4 vCPUs (AMD EPYC), summing to 44 s.", "BoltzTraP2, band interpolation and Boltzmann transport (2 atoms, 4 bands, 706 irreducible k-points): 48 s on 4 vCPUs (AMD EPYC).", "Together these used 6.1 vCPU-minutes."]}}